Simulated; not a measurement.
{"formula": "Ba2CaCu4O8", "space_group": "Cmmm", "property": "magnetic ground state among collinear orders", "method": {"name": "r²SCAN", "program": "dft", "known_error": "On oxides and halides that come out as metals without a U in our tests, it told rightly whether a magnet has a net moment or is an antiferromagnet in 25 of 44, and gave moments to 32 of 38 that have no magnetic order. Its competing phases and elements may have used any of our builds. Put on one zero, their energies agreed within 0.13 meV per atom in nine of ten, but about one magnetic run in fifty ended in another state."}, "notes": ["The moments are spins alone, and a site's is that within a sphere whose radius is about 0.4 of its atom's shortest bond.", "A label such as Cu2 counts that element's sites, in the structure's order.", "Without a U, r²SCAN can turn an insulating oxide or halide with moments into a metal.", "r²SCAN can give a metal moments that are too large, or that the real one lacks, and can choose the wrong order."], "caution": "Some of these results are doubtful; see the notes after them.", "structure": {"cell": {"a": 3.805, "b": 27.518, "c": 3.835}, "sites": [["Ba", "4i", 0, 0.1325, 0], ["Ca", "2a", 0, 0, 0], ["Cu", "4j", 0, 0.2874, 0.5], ["Cu", "4j", 0, 0.4386, 0.5], ["O", "4i", 0, 0.4439, 0], ["O", "4j", 0, 0.0554, 0.5], ["O", "4j", 0, 0.2195, 0.5], ["O", "4j", 0, 0.353, 0.5]], "relaxed_in": "r²SCAN", "starting_structure": "a calculated one, made by putting other elements into a structure from the Materials Project or the Crystallography Open Database and relaxing it with the learned potential PET-OMat"}, "values": {"magnetic_order": "antiferromagnetic", "kind_of_order_is_decided_in_this_method": false, "net_moment_μB_per_formula_unit": 0.0, "site_moments_μB": {"Cu2": [0.11, -0.11]}, "list_of_orders": [{"order": "the ground state's order (spins opposed in all of the Cu2–Cu2 pairs at 3.36 Å)", "energy_meV_per_magnetic_atom": -3.0}, {"order": "parallel spins", "energy_meV_per_magnetic_atom": 0}, {"order": "no moments", "energy_meV_per_magnetic_atom": 1.8}]}, "ground_state": {"method": "r²SCAN", "program": "dft", "energy_above_hull_meV_per_atom": 30}, "notes_on_the_results": {"notes": ["By their coarse meshes of k-points, the list's energies can be several meV off.", "The magnetic order is undecided, since the lowest states are too close to rank with confidence. The values are for one of them. Spins are opposed in all of the Cu2–Cu2 pairs at 3.38 Å and in none at 3.81 Å. The spins form alternating (010) layers, 3.4 to 10.4 Å apart. The pairs that O bridges at over 140° are Cu–O–Cu at 3.81 Å (170°) and 3.83 Å (171°), all parallel.", "This is the lowest state found from 11 collinear starts. The list's distances and energies, per magnetic atom, are from rougher runs with fewer k-points, on the structure relaxed from parallel spins. With the two compared states relaxed and with the full k-points, this state lies 2.1 meV per magnetic atom below the state without moments. The atoms that count as magnetic here are half of the Cu."]}}